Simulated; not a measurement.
{"formula": "C7H14O2Cl2", "space_group": "P1", "property": "band gap", "method": {"name": "HSE06, without phonons or spin–orbit coupling, but for the values that name the coupling", "program": "dft", "known_error": "In our tests on crystals of molecules or rare-gas atoms, HSE06's gap was 2 to 4.6 eV narrower than our G₀W₀'s and 3.8 narrower than one measured band gap, though 0.3 above one edge of absorption."}, "notes": ["Coordinates of k are in the reciprocal axes of the conventional cell."], "structure": {"cell": {"a": 4.953, "b": 5.116, "c": 9.353, "alpha": 84.75, "beta": 81.39, "gamma": 84.91}, "sites": [["C", "1a", 0, 0, 0], ["C", "1a", -0.004, 0.752, 0.9241], ["C", "1a", 0.0878, 0.7878, 0.7621], ["C", "1a", 0.1437, 0.5294, 0.6904], ["C", "1a", 0.2196, 0.5711, 0.5265], ["C", "1a", 0.3085, 0.3187, 0.454], ["C", "1a", 0.342, 0.3577, 0.2903], ["H", "1a", 0.0409, 0.662, 0.4788], ["H", "1a", 0.1164, 0.5907, 0.9754], ["H", "1a", 0.1701, 0.1652, 0.4932], ["H", "1a", 0.1476, 0.4491, 0.2597], ["H", "1a", 0.2056, 0.0693, 0.9702], ["H", "1a", 0.2761, 0.8911, 0.7451], ["H", "1a", 0.2469, 0.0423, 0.2108], ["H", "1a", 0.3109, 0.4132, 0.7367], ["H", "1a", 0.3823, 0.7063, 0.4981], ["H", "1a", 0.5003, 0.4937, 0.2515], ["H", "1a", 0.758, 0.0028, 0.1871], ["H", "1a", 0.8515, 0.1516, 0.9621], ["H", "1a", 0.9326, 0.9163, 0.7125], ["H", "1a", 0.9628, 0.4159, 0.7148], ["O", "1a", 0.4159, 0.1198, 0.2228], ["O", "1a", 0.9524, 0.9555, 0.1534], ["Cl", "1a", 0.636, 0.1802, 0.5067], ["Cl", "1a", 0.6484, 0.6466, 0.9581]], "relaxed_in": "r²SCAN+rVV10", "starting_structure": "a measured one from the Crystallography Open Database"}, "values": {"band_gap_eV": 6.58, "gap_type": "indirect", "valence_top_at": "zone-boundary point k = (0.5, 0.5, 0.5)", "conduction_bottom_at": "zone-boundary point k = (0.5, 0.5, 0)", "least_direct_gap_eV": 6.64, "least_direct_gap_at": "zone-boundary point k = (0.5, 0.5, 0)", "band_gap_with_spin_orbit_eV": 6.57}, "ground_state": {"method": "r²SCAN+rVV10", "program": "dft", "energy_above_hull_meV_per_atom": 132, "band_gap_eV": 5.32, "magnetic_order": "none"}, "notes_on_the_results": {"notes": ["The gap with spin–orbit coupling is HSE06's, less the 0.01 eV that the coupling takes from the gap in r²SCAN on this structure.", "The remaining notes are on the crystal's structure and ground state.", "Its volume ends 5% smaller than in the measured structure from which it began. The calculation leaves out thermal and zero-point expansion."]}, "run_times": {"this_property": ["HSE06 single point with band energies (25 atoms, 24 k-points, bands at 5 k-points): 14 s on 16 vCPUs (AMD EPYC).", "r²SCAN single point (25 atoms, 40 k-points): 11 s on 4 vCPUs (AMD EPYC).", "r²SCAN single point (25 atoms, 180 k-points): 8 s on 16 vCPUs (AMD EPYC).", "r²SCAN single point with band energies, 3 runs (25 atoms, 40 k-points): from 6 s (bands at 30 k-points) to 9 s (bands at 171 k-points) on 16 vCPUs (AMD EPYC), summing to 23 s.", "r²SCAN+SOC single point with band energies (25 atoms, 40 k-points, with a search for the band edges over many further k-points): 39 s on 16 vCPUs (AMD EPYC).", "Together these used 23 vCPU-minutes.", "Of these, the runs added for a study of the band edges with spin–orbit coupling (methods run: r²SCAN, r²SCAN+SOC) used 19 vCPU-minutes.", "A calculation may also rest on runs that weren't added for it."]}}